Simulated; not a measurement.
{"formula": "Nb3C2As", "space_group": "P6_3/mmc", "property": "electric field gradients and quadrupole couplings", "method": {"name": "r²SCAN", "program": "dft", "known_error": "In our tests on 74 crystals, 83 quadrupole couplings of various elements lay typically 10% from the measured ones, and within 25% four times in five, though small ones can be far off."}, "notes": ["The gradients are for atoms at rest. Vzz is the tensor's principal value of largest size. A coupling is the size of eQVzz/h, for the isotope's tabulated quadrupole moment Q (Stone, IAEA, INDC(NDS)-0833, 2021). A site's number counts its element's sites in the structure's order."], "caution": "Some of these results are doubtful; see the notes after them.", "structure": {"cell": {"a": 3.257, "c": 17.36}, "sites": [["Nb", "2a", 0, 0, 0], ["Nb", "4f", "1/3", "2/3", 0.1397], ["C", "4f", "1/3", "2/3", 0.5748], ["As", "2b", 0, 0, 0.25]], "relaxed_in": "r²SCAN", "starting_structure": "a calculated one from the Open Quantum Materials Database"}, "values": {"sites": {"Nb1": {"Vzz_1e21_V_per_m2": -0.21, "asymmetry": 0.0, "isotope": "93Nb", "quadrupole_coupling_size_MHz": 1.6, "highest_NQR_line_MHz": 0.267}, "Nb2": {"Vzz_1e21_V_per_m2": 2.77, "asymmetry": 0.0, "isotope": "93Nb", "quadrupole_coupling_size_MHz": 21.5, "highest_NQR_line_MHz": 3.58}, "C": {"Vzz_1e21_V_per_m2": 0.35, "asymmetry": 0.0}, "As": {"Vzz_1e21_V_per_m2": -6.14, "asymmetry": 0.0, "Vzz_axis": "along c", "isotope": "75As", "quadrupole_coupling_size_MHz": 46.2, "highest_NQR_line_MHz": 23.1}}}, "ground_state": {"method": "r²SCAN", "program": "dft", "energy_above_hull_meV_per_atom": 62, "magnetic_order": "none"}, "notes_on_the_results": {"notes": ["By Löwdin's projections, As's p orbital along the axis of Vzz holds 1.29 electrons, and the two across it 1.18 each on average. These counts move charge from anions to cations, so they compare only between sites with like neighbours, and to about 0.03 electron. In our tests an imbalance of under 0.2 electron followed the gradient poorly.", "At Nb1, Nb2 and C, a coarser mesh of k-points may change the gradient by up to a quarter, or by 0.04 × 10²¹ V/m² where it is small."]}, "run_times": {"this_property": ["r²SCAN single point with electric field gradients (12 atoms, 1,452 k-points): 10 s on 16 vCPUs (Intel Xeon).", "r²SCAN single point with electric field gradients (12 atoms, 675 k-points): 18 s on 4 vCPUs (Intel Xeon).", "r²SCAN single point (12 atoms, 675 k-points): 12 s on 4 vCPUs (Intel Xeon).", "Together these used 4.7 vCPU-minutes."]}}